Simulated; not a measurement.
{"property": "capture of carriers at a defect's level", "host": "4H-SiC", "formula": "SiC", "space_group": "P6_3mc", "defect": "Ti on a site of Si next to a vacancy of Si", "symbol": "Ti_Si–v_Si", "level": "(-2/-3)", "lies_on": "the hexagonal site of Si and the quasi-cubic site of Si", "series": ["Capture at the levels of Ti_Si–v_Si in 4H-SiC", "Capture at the (-2/-3) level of Ti_Si in 4H-SiC, alone and with a neighbouring defect", "Capture at the (-2/-3) level of v_Si in 4H-SiC, alone and with a neighbouring defect"], "method": "Every value is calculated by DFT, and not measured, in our plane-wave PAW DFT code. Each is under its method's name: the screened hybrid HSE06; DD-r²SCAN, which is r²SCAN with a share of 1/ε∞ = 0.151 of unscreened exact exchange; the middle-range hybrid HISS; or plain r²SCAN, whose gap is too narrow. The cell has 160 sites, on r²SCAN's lattice, with a shifted 2×2×2 k-mesh and smooth cutoffs centred on 390 eV (HSE06, DD-r²SCAN, HISS and r²SCAN). Each charge's start came from a search of many sites, shapes and spins in r²SCAN and HSE06, on an earlier build. HSE06 relaxed those starts. To find two states that a downhill path joins, one charge's structure is then given the other charge and relaxed. Each method relaxed both states at those spins, and followed each along the line through the minima, with closed shells kept unpolarised. Lower electronic states were searched for at both minima's structures, and not at the other points. The points take a looser SCF tolerance than the default, which moved a test's energy by under 0.2 meV. Where the carrier leaves its orbital on the defect, the difference of the two curves is extended as a straight line. Levels have Kumagai and Oba's correction (Phys. Rev. B 89, 195205), and count from that method's own band edges. The ions beyond the cell are added, as a second vibration that a point charge displaces, to the relaxation energies, Huang–Rhys factors, light, barriers and cross-sections. Cross-sections follow Alkauskas, Yan and Van de Walle (Phys. Rev. B 90, 075202), on each method's anharmonic curves. All take HSE06's electron–phonon coupling with the bands within 26 meV of the edge, uncorrected for the cell's charge, and a point charge's Sommerfeld factor at HSE06's harmonic mean mass. That analysis is by our own code. There is no spin–orbit coupling, dispersion term, vibrational entropy or narrowing of the gap by vibrations.", "lab_check": {"result": "This kind missed most of the marks that were set before it was compared with measurements. Only its levels passed. The figures are HSE06's, mostly for Si, Ge and GaN, and no gate oxide or silicon nitride was checked.", "levels": "Passed in HSE06 and DD-r²SCAN, and missed in the other two. 55 of 57 were found, and missed by 0.13 eV on average (10% of the gap), and by up to 0.67. DD-r²SCAN's missed by 0.13, HISS's by 0.18 and r²SCAN's by 0.28. Differences within a host missed by 0.14 eV, which is 90% of their mean size, though those over 0.2 eV had the right sign in 93% of pairs. The only three in oxides (Ga₂O₃ and ZnO) were all about 0.4 eV too shallow (34 to 71% of their depth). HSE06's gaps of GaN and AlN are 8% too narrow, and the other hybrids' 5 to 16% too wide. Oxides' gaps may be further off.", "relaxation_energies": "Missed. 20 were too large by 0.17 eV on average (53% of the measured mean), as an offset and not a factor, and the other hybrids' were larger still. In GaN about 0.07 eV of that comes from how the measured ones are defined. Changes within a host were good to 28%, and those over 0.1 eV had the right sign in 96% of pairs. Ten phonon energies were 37% too low, largely as they leave out the ions beyond the cell.", "light": "Missed. All 16 energies were too low, by 0.45 eV on average (17%; DD-r²SCAN's missed by 12% and HISS's by 11%) and by up to 1.3 in ZnO, though changes over 0.2 eV within a host all had the right sign. Ten widths in GaN were within 11% on average, but their order was unreliable.", "cross_sections": "Missed badly. 30 of 44 got a value. The 16 that release under three times their relaxation energy were off by a median factor of 10, and by up to 10⁵. The other 14 were off by a median factor of about 6,000, and by up to 10¹⁰ or more, nearly all too low, as were all 7 at attractive centres.", "barriers": "Missed. The cross-sections' own had a value for only 11, which missed by 0.02 eV on average, or as much as their size. Of the 16 classical barriers on the curves, 8 were under 0.1 eV, and the rest were 0.12 to 2.3 eV. So a high barrier or a small cross-section here doesn't show that the real capture is slow."}, "known_error": "A random sample, of 69 levels of 25 defects, was repeated in HSE06 in a cell about twice as large, at one k-point. In gaps over 2 eV the levels moved by 0.3% of the gap on average, the relaxation energies by 1.5% of their mean and the barriers by 5% of theirs. In narrower gaps those were 1.3%, 7% and 27%, the last mostly in a few cases. Cross-sections typically moved under twofold, but at worst by over 10⁵ (in Ge). By the later, fuller set of those repeats, about one in nine distances between the minima, and one in seven Huang–Rhys factors, moved by 10% or more. Searching 26 crossings in all coordinates changed their barriers by about 20% of their mean, and lowered 5 by over 0.1 eV. In a small cell, VASP's HSE06 repeated 172 sums of the two relaxation energies to 0.3% of their mean in the wider gaps, and to 0.5% in the narrower. In one more it ended in another electronic state, and was 55% higher. A barrier that rests on an extended curve is rough. Searching 61 defects again, with three times the random moves, found a lower state at 7 of their 183 stable charges (4%).", "definitions": "Q is the mass-weighted distance along the straight line from the higher charge's minimum (x = 0) to the lower's (x = 1). A charge's relaxation energy is its energy at the other's structure above its own minimum. Its phonon energy is from the cell's curvature along Q about that minimum, and its Huang–Rhys factor counts the phonons in its relaxation. A barrier on the curves is the least classical energy at which the two states meet, with the carrier at its band's edge. Tunnelling or a crossing off the line can make a real activation energy far lower, and a repulsive centre's field adds to it. Marcus's is (released − λ)²/4λ, for the mean relaxation energy λ, where the two are within twofold. A capture is inverted if it releases more than the final charge's relaxation energy. Light's energies are vertical ones, between the level and that band's edge. They're given where they lie in the gap and both charges keep the carrier on the defect, and don't show that it glows. A width is at half height, for a Gaussian. It takes one vibration along the line for all those in the cell, and so is narrower than they would give wherever soft and stiff ones both take part. A cross-section is for direct capture by many phonons alone, into one final structure, and is the coefficient over √(3kT/m), with the density-of-states mass. It leaves out capture through excited or hydrogen-like states, other vibrations, Auger capture and light, so a real one can be far larger. The carrier is taken to be in its band, though many oxides trap holes by themselves. A host's atom between the sites, with an empty site beside it, has sometimes just swung aside by about 1 Å, with its bonds whole. A small v is a vacancy.", "band_gap_eV": {"HSE06": 3.14, "DD-r²SCAN": 3.5, "HISS": 3.68, "r²SCAN": 2.61}, "level_above_valence_band_eV": {"HSE06": 2.6, "DD-r²SCAN": 2.79, "HISS": 3.0, "r²SCAN": 2.25}, "distance_between_the_minima_u½Å": {"HSE06": 1.05, "DD-r²SCAN": 0.99, "HISS": 0.96, "r²SCAN": 1.07}, "longest_move_of_an_atom_Å": {"HSE06": 0.08, "DD-r²SCAN": 0.08, "HISS": 0.08, "r²SCAN": 0.1}, "part_of_each_relaxation_energy_from_ions_beyond_the_cell_eV": 0.09, "states": [{"charge": -2, "net_spin_μB": 2, "structure_in_HSE06": "One Ti lies on a 4-fold site of Si, with 4 C at 1.86 to 2.13 Å. A 4-fold site of Si is empty, 2.86 Å from the Ti.", "relaxation_energy_eV": {"HSE06": 0.38, "DD-r²SCAN": 0.41, "HISS": 0.47, "r²SCAN": 0.34}, "phonon_energy_meV": {"HSE06": 48, "DD-r²SCAN": 53, "HISS": 59, "r²SCAN": 43}, "Huang_Rhys_factor": {"HSE06": 6.9, "DD-r²SCAN": 6.8, "HISS": 7.2, "r²SCAN": 6.5}}, {"charge": -3, "net_spin_μB": 1, "structure_in_HSE06": "One Ti lies 0.30 Å from a 4-fold site of Si, with 5 C at 1.85 to 2.82 Å. A 4-fold site of Si is empty, 2.80 Å from the Ti.", "relaxation_energy_eV": {"HSE06": 0.37, "DD-r²SCAN": 0.4, "HISS": 0.47, "r²SCAN": 0.31}, "phonon_energy_meV": {"HSE06": 48, "DD-r²SCAN": 54, "HISS": 60, "r²SCAN": 42}, "Huang_Rhys_factor": {"HSE06": 6.5, "DD-r²SCAN": 6.6, "HISS": 7.1, "r²SCAN": 5.9}}], "electron_capture": {"reaction": "Ti_Si–v_Si(-2) + e⁻ → Ti_Si–v_Si(-3)", "centre": "repulsive", "energy_released_eV": {"HSE06": 0.54, "DD-r²SCAN": 0.71, "HISS": 0.69, "r²SCAN": 0.35}, "barrier_rests_on_an_extended_curve_in": "HSE06, DD-r²SCAN, HISS and r²SCAN", "barrier_on_the_curves_eV": {"HSE06": 0.03, "DD-r²SCAN": 0.07, "HISS": 0.03, "r²SCAN": 0.0}, "Marcus's_barrier_eV": {"HSE06": 0.02, "DD-r²SCAN": 0.06, "HISS": 0.02, "r²SCAN": 0.0}, "emitted_light_eV": {"HSE06": 0.17, "DD-r²SCAN": 0.3, "HISS": 0.21}, "absorbed_light_that_frees_the_carrier_eV": {"HSE06": 0.92, "DD-r²SCAN": 1.12, "HISS": 1.16, "r²SCAN": 0.69}, "direct_multiphonon_cross_section_at_300_K_cm²": {"HSE06": 9.2e-20, "DD-r²SCAN": 3.8e-20, "HISS": 6.5e-20, "r²SCAN": 1.6e-19}, "its_range_among_the_hybrids_in_decades": 0.4, "in_HSE06": {"coupling_eV_per_u½Å": 0.013, "coupling_taken_at": "Ti_Si–v_Si(-3)", "Sommerfeld_factor_at_300_K": 0.00034, "coefficient_at_300_K_cm³_per_s": 1.8e-12, "cross_section_cm²": {"150 K": 7.6e-21, "450 K": 3e-19}, "its_activation_energy_near_300_K_eV": 0.08}}, "hole_capture": {"reaction": "Ti_Si–v_Si(-3) + h⁺ → Ti_Si–v_Si(-2)", "centre": "attractive", "energy_released_eV": {"HSE06": 2.6, "DD-r²SCAN": 2.79, "HISS": 3.0, "r²SCAN": 2.25}, "barrier_rests_on_an_extended_curve_in": "HSE06, DD-r²SCAN, HISS and r²SCAN", "barrier_on_the_curves_eV": {"HSE06": "over 2.5", "DD-r²SCAN": "over 2.5", "HISS": "over 2.5", "r²SCAN": "over 2.5"}, "Marcus's_barrier_eV": {"HSE06": "over 2.5", "DD-r²SCAN": "over 2.5", "HISS": "over 2.5", "r²SCAN": "over 2.5"}, "emitted_light_eV": {"HSE06": 2.22, "DD-r²SCAN": 2.38, "HISS": 2.53, "r²SCAN": 1.92}, "its_width_at_0_K_eV": {"HSE06": 0.36, "DD-r²SCAN": 0.38, "HISS": 0.42, "r²SCAN": 0.34}, "absorbed_light_that_frees_the_carrier_eV": {"HSE06": 2.97, "DD-r²SCAN": 3.2, "HISS": 3.47, "r²SCAN": 2.56}, "doubts_on_the_cross_section": "In HSE06 the capture releases over three times its relaxation energy, where one vibration gives far too little, and other routes usually take over. An attractive centre often captures much faster through its hydrogen-like states.", "direct_multiphonon_cross_section_at_300_K_cm²": {"HSE06": "under 1e-24", "DD-r²SCAN": "under 1e-24", "HISS": "under 1e-24", "r²SCAN": "under 1e-24"}, "in_HSE06": {"coupling_eV_per_u½Å": 0.029, "coupling_taken_at": "Ti_Si–v_Si(-2)", "Sommerfeld_factor_at_300_K": 40.0}}, "agreement_between_methods": {"the_level_lies": {"in the gap's upper half": "HSE06, DD-r²SCAN, HISS and r²SCAN"}, "the_lower_barrier_on_the_curves_is": {"the electron's": "HSE06, DD-r²SCAN, HISS and r²SCAN"}, "the_electron's_capture_is": {"inverted": "HSE06, DD-r²SCAN, HISS and r²SCAN"}, "the_hole's_capture_is": {"inverted": "HSE06, DD-r²SCAN, HISS and r²SCAN"}, "range_of_λ_among_the_hybrids_as_percent_of_its_mean": 23}, "atoms_in_HSE06": {"orbital_that_takes_the_carrier": "By Löwdin's projections at x = 0.5 and one k-point, which can make like atoms differ, it has 49% on C6 (mostly p) and 13% on C2 (mostly p), and 5% on the half of the atoms that is furthest from the defect.", "bonds_and_near_distances_that_change_most_Å_from_-2_to_-3": ["C2–Ti1 2.940 → 2.820", "C6–C5 3.403 → 3.336", "C7–Ti1 2.133 → 2.192", "Si3–C6 1.837 → 1.783", "Si2–C6 1.837 → 1.787", "Si1–C6 1.835 → 1.794", "C2–C5 3.335 → 3.370", "C1–C5 3.306 → 3.337", "C8–Si2 1.878 → 1.902"], "shortest_distances_between_a_vacancy's_neighbours_Å": ["C–C 3.31 → 3.28 (3.09 in the perfect crystal)", "C–C 3.31 → 3.34 (3.09 in the perfect crystal)", "C–C 3.35 → 3.34 (3.08 in the perfect crystal)", "C–C 3.34 → 3.35 (3.09 in the perfect crystal)", "C–C 3.33 → 3.37 (3.08 in the perfect crystal)", "C–C 3.40 → 3.34 (3.08 in the perfect crystal)"], "columns": "atom | place at x = 0, in Å from the defect's middle | move to x = 1, in Å | moments at x = 0 and 1, in μB | Bader charges likewise", "nearest_atoms": ["Ti1 | 0.74 -0.42 1.15 | 0.01 0.00 -0.08 | 0.04 0.01 | 1.85 1.84", "C1 | -0.86 0.49 0.86 | 0.01 0.01 0.04 | 0.03 0.01 | -2.32 -2.31", "C2 | 0.91 -0.52 -1.78 | 0.04 -0.01 0.04 | 0.14 0.03 | -2.67 -2.76", "C3 | 0.79 -2.39 0.69 | 0.00 -0.02 0.00 | 0.00 0.00 | -2.70 -2.71", "C4 | 2.47 0.52 0.69 | 0.03 0.01 0.00 | 0.00 0.00 | -2.70 -2.72", "C5 | -0.73 2.38 -1.85 | -0.01 0.01 0.00 | 0.55 0.55 | -2.30 -2.29", "C6 | -2.44 -0.56 -1.85 | 0.05 0.05 0.03 | 0.55 0.05 | -2.30 -2.75", "C7 | 0.80 -0.46 3.28 | 0.01 0.00 -0.02 | 0.00 0.00 | -2.69 -2.71", "Si1 | -2.26 -2.25 -1.14 | -0.01 0.07 -0.03 | 0.05 0.01 | 2.87 2.86", "Si2 | -2.26 -0.47 -3.67 | -0.02 0.00 0.07 | 0.05 0.00 | 2.88 2.87", "Si3 | -3.81 0.43 -1.13 | 0.03 -0.03 -0.03 | 0.05 0.00 | 2.87 2.86", "C8 | -0.73 -1.35 -4.29 | -0.01 0.01 0.02 | 0.00 0.00 | -2.86 -2.85"]}, "curves_in_HSE06": {"columns": "x | Q in u½Å | the cell's energy in eV above its own minimum, of Ti_Si–v_Si(-2) | of Ti_Si–v_Si(-3). Brackets mark a point that the curve leaves out, as one charge's electrons are changing their state there or before it, and a dash one that wasn't obtained.", "points": ["-2.92 | -3.06 | 2.595 | –", "-2.14 | -2.24 | 1.398 | –", "-1.40 | -1.47 | 0.600 | –", "-0.68 | -0.71 | 0.142 | (0.566)", "0.00 | 0.00 | 0.000 | 0.278", "0.25 | 0.26 | 0.019 | 0.164", "0.50 | 0.52 | 0.075 | 0.075", "0.75 | 0.79 | 0.168 | 0.019", "1.00 | 1.05 | 0.295 | 0.000", "1.68 | 1.76 | (0.692) | 0.145", "2.38 | 2.49 | – | 0.605", "3.09 | 3.24 | – | 1.403", "3.83 | 4.02 | – | 2.602"]}, "host_crystal": {"primitive_cell_Å": ["3.0779 0.0000 0.0000", "-1.5390 2.6655 0.0000", "0.0000 0.0000 10.0772"], "supercell_matrix": [[0, 4, 0], [2, -1, -1], [-5, -2, 0]], "nearest_image_Å": 12.3, "means_over_directions_in_r²SCAN": {"optical_permittivity": 6.64, "static_permittivity": 10.0, "mean_longitudinal_optical_phonon_meV": 121}, "masses_of_one_band_and_valley_in_HSE06": {"electron": {"density_of_states": 0.35, "harmonic_mean": 0.34}, "hole": {"density_of_states": 1.6, "harmonic_mean": 0.68}}}, "run_times": ["HSE06 relaxation and search for lower electronic states in our DFT code, 3 runs (159 atoms): 25 to 49 s each on one H100.", "HSE06 in our DFT code: both charges' relaxations, the points of both curves, and the searches for lower electronic states (159 atoms): 195 s on one H100.", "HSE06 relaxation of the perfect supercell, and band edges in the primitive cell, in our DFT code (160 atoms): 12 s on one H200.", "HSE06 electron–phonon couplings with the band edges in our DFT code (159 atoms): 142 s on one H100.", "DD-r²SCAN in our DFT code: both charges' relaxations, the points of both curves, and the searches for lower electronic states (159 atoms): 232 s on one H100.", "DD-r²SCAN relaxation of the perfect supercell, and band edges in the primitive cell, in our DFT code (160 atoms): 15 s on one H100.", "HISS in our DFT code: both charges' relaxations, the points of both curves, and the searches for lower electronic states (159 atoms): 229 s on one H100.", "HISS relaxation of the perfect supercell, and band edges in the primitive cell, in our DFT code (160 atoms): 33 s on one H200.", "r²SCAN in our DFT code: both charges' relaxations, the points of both curves, and the searches for lower electronic states (159 atoms): 1,157 s on 32 vCPUs (AMD EPYC 9755).", "r²SCAN relaxation of the perfect supercell, and band edges in the primitive cell, in our DFT code (160 atoms): 17 s on 32 vCPUs (AMD EPYC)."]}